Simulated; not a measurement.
{"formula": "Cs2RbCd2Cl7", "space_group": "I4/mmm", "property": "relaxed structure and formation energy", "method": {"name": "r²SCAN+rVV10", "program": "dft"}, "notes": ["A learned potential took the relaxation's first steps, and DFT finished it. No distortion of lower symmetry was looked for, except any that an order of spins or orbitals brings, so the crystal may be unstable against one.", "The hull is built from a list of measured and predicted phases of these elements, in the same method. Most of those were relaxed by a learned potential and then loosely by DFT, which in a few left the potential's cell as it was.", "A label such as Cl1 counts that element's sites, in the structure's order.", "The formation energy is relative to bcc Cs, bcc Rb, hcp Cd and Cl₂ molecules.", "Our list of phases has no other structure of this formula, so none was compared.", "The gap of a halide in r²SCAN+rVV10 is typically 25 to 35% too narrow, by our tests."], "structure": {"cell": {"a": 5.208, "c": 27.023}, "sites": [["Cs", "4e", 0, 0, 0.1805], ["Rb", "2a", 0, 0, 0], ["Cd", "4e", 0, 0, 0.403], ["Cl", "2b", 0, 0, 0.5], ["Cl", "4e", 0, 0, 0.3077], ["Cl", "8g", 0, 0.5, 0.0914]], "relaxed_in": "r²SCAN+rVV10", "before_relaxation": {"source": "a calculated one from the Alexandria database", "space_group": "I4/mmm", "cell": {"a": 5.331, "c": 27.504}, "sites": [["Cs", "4e", 0, 0, 0.1805], ["Rb", "2a", 0, 0, 0], ["Cd", "4e", 0, 0, 0.4034], ["Cl", "2b", 0, 0, 0.5], ["Cl", "4e", 0, 0, 0.3089], ["Cl", "8g", 0, 0.5, 0.0922]]}}, "values": {"formation_energy_eV_per_atom": -1.928, "energy_above_hull_meV_per_atom": 10, "cohesive_energy_eV_per_atom": 3.11, "band_gap_eV": 3.18, "gap_is_direct": false, "least_direct_gap_eV": 3.7, "density_g_per_cm3": 3.73, "volume_Å3_per_atom": 30.54, "magnetic_order": "none", "dimensions_of_bonding": 3, "is_polar": false, "nearest_neighbours_Å": {"Cd–Cl": 2.57, "Cs–Cl": 3.44, "Rb–Cl": 3.59}, "neighbours": {"Cs": "9 Cl (1 at 3.44, 4 at 3.55 and 4 at 3.70 Å)", "Rb": "12 Cl (8 at 3.59 and 4 at 3.68 Å) [RbCl₁₂ cuboctahedron]", "Cd": "6 Cl (1 at 2.57, 4 at 2.61 and 1 at 2.62 Å) [CdCl₆ octahedron, angles 87 to 93°]", "Cl1": "2 Cd at 2.62 Å (180° apart) and 4 Rb at 3.68 Å", "Cl2": "1 Cd at 2.57 Å and 5 Cs (1 at 3.44 and 4 at 3.70 Å)", "Cl3": "2 Cd at 2.61 Å (173° apart), 2 Cs at 3.55 Å and 2 Rb at 3.59 Å"}, "lowest_mixture_of_other_formulas": [{"formula": "CsCdCl3", "space_group": "P6_3/mmc", "share_of_atoms": 0.417, "formation_energy_eV_per_atom": -1.864, "structure_is_from": "the Materials Project"}, {"formula": "Cs4Cd3Cl10", "space_group": "I4/mmm", "share_of_atoms": 0.354, "formation_energy_eV_per_atom": -1.925, "structure_is_from": "Alexandria"}, {"formula": "Rb4CdCl6", "space_group": "R-3c", "share_of_atoms": 0.229, "formation_energy_eV_per_atom": -2.092, "structure_is_from": "the Materials Project"}], "energy_above_that_mixture_meV_per_atom": 10}, "notes_on_the_results": {"notes": ["Through its 6 Cl, Cd shares corners with 5 Cd (Cd–Cl–Cd 173 to 180°). That count leaves out Cs and Rb.", "No moments survive from a start with parallel spins.", "The band gap is indirect, from the zone-boundary point k = (0.5, 0, 0.5) to Γ. The least direct gap lies at Γ. Here k is in the reciprocal axes of the conventional cell."], "on_the_method": {"known_error": "On compounds with a large volume per atom in our tests, it missed measured formation enthalpies by 0.06 eV per atom and volumes by 1.7% on average. Its competing phases and elements may have used any of our builds. Put on one zero, their energies agreed within 0.13 meV per atom in nine of ten, but about one magnetic run in fifty ended in another state."}}, "run_times": {"relaxation_and_ground_state": ["The learned potential PET-MAD, first guess at the structure, which DFT may not use (12 atoms): 11 s on 4 vCPUs (AMD EPYC).", "r²SCAN+rVV10 single point, 2 runs (12 atoms): 14 s (25 k-points, spin-polarised) and 31 s (100 k-points) on 4 vCPUs (Intel Xeon).", "r²SCAN+rVV10 relaxation (12 atoms, 25 k-points, 4 steps): 14 s on 4 vCPUs (Intel Xeon).", "r²SCAN+rVV10 single point with band energies, 2 runs (12 atoms, 25 k-points): 21 s (bands at 32 k-points) and 25 s (bands at 16 k-points) on 4 vCPUs (Intel Xeon).", "Together these used 7.7 vCPU-minutes."]}}